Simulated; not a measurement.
{"formula": "La8RuAg2C", "space_group": "P-1", "property": "Mössbauer parameters", "of": {"nucleus": "99Ru"}, "method": {"name": "r²SCAN", "program": "dft", "known_error": "These runs use the DFT code's usual PAW data, as the ground state did."}, "notes": ["The parameters are for atoms at rest. Velocities are for the γ ray of 89.4 keV. The coupling is eQVzz, for the excited level's tabulated quadrupole moment Q of +231 mb (Stone, IAEA, INDC(NDS)-0833, 2021).", "The hyperfine field rests on the calculated magnetic order, leaves out its orbital and dipolar parts, which can be as large, and isn't given as a value. In our tests on two oxides, with parallel spins, it was 0.9 and 2.9 times the measured one.", "The isomer shift is against Ru metal, from the density at the nucleus by a straight line that is fitted to the measured shifts of 11 sites. Four of those are complex ions, which we calculated in salts of our own choice. We haven't compared this nucleus's calculated couplings with measured ones.", "The gradients are those of the magnetic state, whose order, uneven filling of the orbitals or slight distortion can give a site a gradient or an asymmetry that the structure's symmetry forbids.", "The remaining notes are on the crystal's structure and ground state.", "r²SCAN can give a metal moments that are too large, or that the real one lacks, and can choose the wrong order."], "values": {"sites": {"Ru": {"isomer_shift_mm_per_s": 0.46, "quadrupole_coupling_mm_per_s": -0.29, "Vzz_1e21_V_per_m2": -3.75, "asymmetry": 0.56, "Vzz_axis": "at 80° to its shortest bond (to La)", "contact_hyperfine_field_T": null}}}, "structure": {"cell": {"a": 6.918, "b": 7.432, "c": 7.843, "alpha": 105.42, "beta": 106.38, "gamma": 92.46}, "sites": [["La", "2i", 0.1748, 0.6926, 0.4704], ["La", "2i", 0.1809, 0.6624, 0.9575], ["La", "2i", 0.253, 0.1491, 0.8375], ["La", "2i", 0.2523, 0.1518, 0.3603], ["Ru", "1a", 0, 0, 0], ["Ag", "2i", 0.4994, 0.4999, 0.259], ["C", "1b", 0, 0, 0.5]], "relaxed_in": "r²SCAN", "starting_structure": "a calculated one from the Alexandria database"}, "ground_state": {"method": "r²SCAN", "program": "dft", "energy_above_hull_meV_per_atom": 53, "magnetic_order": "ferromagnetic", "kind_of_order_is_decided_in_this_method": false}, "notes_on_the_results": {"notes": ["At Ru the calculation gives a contact hyperfine field of −5.2 T, counted as positive along the crystal's net spin moment.", "By Löwdin's projections in the DFT code, Ru's d orbitals hold 7.53 electrons, and dxy + dx²−y² − (dxz + dyz)/2 − dz² is −0.01, with z along the axis of Vzz. These counts move charge from anions to cations, so they compare only between sites with like neighbours, and to about 0.03 electron. A positive imbalance makes Vzz more positive, but uneven p orbitals, which aren't counted, often outweigh it."]}, "run_times": {"this_property": ["r²SCAN single point with electric field gradients (12 atoms, 560 k-points, spin-polarised): 9.1 min on 16 vCPUs (Intel Xeon).", "r²SCAN single point with electric field gradients on a coarser k-mesh as a check (12 atoms, 245 k-points, spin-polarised): 6.4 min on 16 vCPUs (Intel Xeon).", "r²SCAN single point, 2 runs (12 atoms, 245 k-points, spin-polarised): 2.8 to 3.4 min each on 16 vCPUs (AMD EPYC).", "Together these used 5.8 vCPU-hours."]}}